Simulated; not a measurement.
{"formula": "Ta2VTe4", "space_group": "C2/m", "property": "band gap", "method": {"name": "HSE06, without phonons or spin–orbit coupling", "program": "dft", "known_error": "In our tests HSE06 left no gap in two magnets that are measured to have one of about 1 eV or more."}, "notes": ["The calculation keeps the crystal's symmetry, so it could miss a gap that needs orbitals or charges to order, or atoms to pair.", "The remaining notes are on the crystal's structure and ground state.", "A non-collinear magnetic order, of which none was calculated, may be lower.", "r²SCAN can give a metal moments that are too large, or that the real one lacks, and can choose the wrong order."], "caution": "The crystal's structure or ground state is in some doubt; see the notes after the results.", "structure": {"cell": {"a": 14.913, "b": 3.746, "c": 6.752, "beta": 115.82}, "sites": [["Ta", "4i", 0.2549, 0, 0.3299], ["V", "2a", 0, 0, 0], ["Te", "4i", 0.1003, 0, 0.4503], ["Te", "4i", 0.3588, 0, 0.0198]], "relaxed_in": "r²SCAN", "starting_structure": "a calculated one from the Alexandria database"}, "values": {"band_gap_eV": 0.0}, "ground_state": {"method": "r²SCAN", "program": "dft", "energy_above_hull_meV_per_atom": 34, "band_gap_eV": 0.0, "band_gap_with_spin_orbit_eV": 0.0, "magnetic_order": "antiferromagnetic"}, "notes_on_the_results": {"notes": ["The remaining notes are on the crystal's structure and ground state.", "In its magnetic order, a distortion shifts atoms by up to 0.01 Å, which is averaged out in the structure that is given."]}, "run_times": {"this_property": ["HSE06 single point with band energies, 2 runs (14 atoms, 48 k-points, bands at 9 k-points, spin-polarised): 81 s to 1.9 min each on 32 vCPUs (Intel Xeon).", "PBEsol+U single point, 6 runs (14 atoms, 8 k-points, spin-polarised): 9 to 23 s each on 4 vCPUs (Intel Xeon), summing to 90 s.", "PBEsol+U search for the lowest filling of the orbitals (14 atoms, 8 k-points, spin-polarised, light settings): 92 s on 4 vCPUs (Intel Xeon).", "Together these used 1.9 vCPU-hours."]}}